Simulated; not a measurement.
{"material": "Fd-3m ScNi₂(111) on P6₃/mmc Ti₃SiC₂(0001)", "family": "joints between two conductors", "design": {"substrate": "Ti3SiC2", "film": "ScNi2", "fit": 1}, "method": "One abrupt interface between two stoichiometric slabs in vacuum, at 0 K, with the film strained to the substrate. Indices are on the axes of each space group's standard setting. Each crystal was relaxed beforehand in r²SCAN+rVV10 in VASP. The learned potential PET-MAD ranked its faces and endings, and with D3 chose the arrangement, and but for magnetic metals and some other magnets set the film's thinning and inner displacements and each slab's far face, which DFT holds as they are. r²SCAN+rVV10 in our DFT code (PAW, 480 eV, dipole correction) relaxed up to 6 Å on each side of the interface, and the same atoms of each slab alone, for up to three pairs of endings. The values are those of the pair with the highest work of separation less the cost of its two cuts, which is the potential's less what the bare slabs gain in DFT. That pair's bare substrate is then looked up in a table, made once beforehand, of the slabs that this library's calculations relaxed for the same cut of that face. The lowest in the same cell and on the same k-mesh is taken, unless one on another mesh, or in a smaller cell that tiles this one, is clearly lower. Any with more paired anions is passed over. The table's slab is run as it stands, in this cell and on this k-mesh, and here it's 0.10 J/m² lower than the search's own. So the work of separation, the substrate's bare levels and the contact potential are that slab's. The bare film is the search's own, and may not be its lowest.", "check_against_measurements": {"summary": "The works were compared with published values for 30 pairs. The 6 pairs of solid elements, whose values rest on estimated surface energies, were 0.27 J/m² off (root mean square), but the 24 of a metal on a carbide, nitride or boride, mostly measured as liquid drops and then raised by 28% (the median by which the solid metals' calculated surface energies exceed their liquids' measured surface tensions), were 1.3 J/m² too high on average, and their differences hardly beat predicting none (1.15 against 1.26 J/m²). The work functions of 41 faces, nearly all of elements, were 0.31 eV off, and 0.11 eV too low on average. Works between other compounds, and the distance, are unchecked. About a fifth of the library was added after this comparison: most of its magnets, ordered alloys and semimetals, every crystal of over 24 atoms, and those with Pr, Nd or a noble gas.", "properties": {"work of separation": {"bar": "missed, with an error in a change of 1.18 J/m², against a bar of 0.45 and 1.44 for predicting no change", "least_change_taken_as_resolved": "1.45 J/m²"}, "contact potential": {"bar": "missed, with an error in a change of 0.41 eV, against a bar of 0.30 and 0.82 for predicting no change", "least_change_taken_as_resolved": "0.45 eV"}}}, "warnings": ["Nothing tests how far the two crystals would react in time, or whether this interface could be grown. Other faces, endings or oxygen contents can give very different values."], "caution": "Some of these results are doubtful; see the notes after them.", "substrate": {"formula": "Ti3SiC2", "space_group": "P6_3/mmc", "lattice_lengths_A": [3.066, 3.066, 17.651], "face": "(0001)", "cells_in_the_ending": 1, "outer_planes_before_relaxing": "Si, Ti at 2.0 Å", "on_the_relaxed_bare_face": "each element's outermost atom lies at a depth of 0.0 Å for Si, 2.4 Å for Ti and 3.5 Å for C", "bare_work_function_eV": 4.79}, "film": {"formula": "ScNi2", "space_group": "Fd-3m", "lattice_lengths_A": [6.838, 6.838, 6.838], "face": "(111)", "cells_in_the_ending": 1, "outer_planes_before_relaxing": "Ni₃, Sc at 1.5 Å, Ni at 2.0 Å, Sc at 2.5 Å", "on_the_relaxed_bare_face": "each element's outermost atom lies at a depth of 0.0 Å for Ni and 1.2 Å for Sc", "note": "The lattice lengths are the unstrained crystal's, and the bare levels the strained film's.", "bare_work_function_eV": 4.86}, "fit": "3 cells of ScNi₂(111) on 7 of Ti₃SiC₂(0001), with [1-21] along [5-4-10], in 57.0 Å² and 138 atoms; the film is strained by −3.1% and −3.1% in the plane and +2.4% along its normal", "values": {"work_of_separation_J_per_m2": 4.49, "shortest_distance_across_A": 2.2, "contact_potential_eV": 0.07}, "standard_errors": {"work_of_separation_J_per_m2": 0.12, "shortest_distance_across_A": 0.08, "contact_potential_eV": 0.02}, "definitions": {"work_of_separation_J_per_m2": "The energy to part the interface into two relaxed slabs, with the film still strained.", "shortest_distance_across_A": "The shortest distance between an atom of the substrate and one of the film.", "contact_potential_eV": "The film's work function less the substrate's, on the bare faces that join.", "standard_errors": "Rough allowances for tied endings or joined cells, a field in a slab, charge in r²SCAN's bands or a semimetal's gap on the k-mesh. They aren't statistical, and leave out the method's own error."}, "search": ["the learned potential PET-MAD, with D3's dispersion, relaxed 96 placings of 6 pairs of endings, and has a work of separation of 4.85 J/m² for this one, against its own bare slabs", "Ti₃SiC₂ ends, before relaxing and in one cell of its face, in Si, Ti at 2.0 Å", "ScNi₂ ends, before relaxing and in one cell of its face, in Ni₃, Sc at 1.5 Å, Ni at 2.0 Å, Sc at 2.5 Å"], "other_endings": ["with Ti₃SiC₂ ending in Ti, C at 1.1 Å, Ti at 2.4 Å, the search's own cells rank 0.11 J/m² behind in the same DFT, and that pair was taken no further", "with ScNi₂ ending in Sc, Ni at 0.5 Å, Sc at 1.0 Å, Ni₃ at 2.5 Å, the search's own cells rank 0.26 J/m² behind in the same DFT, and that pair was taken no further", "another pair of endings ties with the first, in this ranking or in the potential's alone, so its values could have come first"], "bonding": "shortest distance across 2.20 Å (Ni–Si, the film's atom first); contacts within 1.17 times their covalent radii and 0.7 Å of both atoms' shortest: Ni–Si 36.8 per nm² at 2.20–2.58 Å", "structure": {"cell_A": [[-1.533, 7.966, 0.0], [-6.132, -5.311, 0.0], [0.0, 0.0, 40.96]], "symbols": "Ti C Ti C Ti Si Ti C Ti C Ti Si Ti C Ti C Ti Si Ti C Ti C Ti Si Ti C Ti C Ti Si Ti C Ti C Ti Si Ti C Ti C Ti Si Ti C Ti C Ti Si Ti C Ti C Ti Si Ti C Ti C Ti Si Ti C Ti C Ti Si Ti C Ti C Ti Si Ti C Ti C Ti Si Ti C Ti C Ti Si Sc Ni Sc Ni Ni Ni Sc Ni Sc Ni Ni Ni Sc Ni Sc Ni Ni Ni Sc Ni Sc Ni Ni Ni Sc Ni Sc Ni Ni Ni Sc Ni Sc Ni Ni Ni Sc Ni Sc Ni Ni Ni Sc Ni Sc Ni Ni Ni Sc Ni Sc Ni Ni Ni", "substrate_atoms": 84, "positions_from_the_learned_potential_A": [[-3.07, -1.77, 6.51], [-4.6, -0.89, 7.55], [-4.6, -2.65, 8.87], [-3.07, -1.77, 10.14], [-4.6, -0.89, 11.24], [-4.6, -2.66, 13.27], [-4.6, -0.89, 15.29], [-3.07, -1.77, 16.4], [-4.6, -2.64, 17.68], [-4.6, -0.91, 18.98], [-3.06, -1.77, 20.11], [-4.44, -2.83, 22.1], [-4.6, 0.88, 6.51], [-6.13, 1.77, 7.55], [-6.13, 0.0, 8.87], [-4.6, 0.88, 10.14], [-6.13, 1.77, 11.24], [-6.13, -0.0, 13.27], [-6.13, 1.77, 15.29], [-4.6, 0.89, 16.4], [-6.14, -0.0, 17.68], [-6.16, 1.77, 18.93], [-4.62, 0.89, 20.0], [-6.08, 0.2, 22.09], [-1.54, 0.88, 6.51], [-3.07, 1.77, 7.55], [-3.07, 0.0, 8.87], [-1.53, 0.88, 10.14], [-3.07, 1.77, 11.24], [-3.07, -0.0, 13.27], [-3.07, 1.77, 15.29], [-1.53, 0.89, 16.4], [-3.06, -0.01, 17.69], [-3.05, 1.75, 18.93], [-1.54, 0.88, 20.11], [-3.43, 0.21, 22.18], [-3.07, 3.54, 6.51], [-4.6, 4.42, 7.55], [-4.6, 2.66, 8.87], [-3.07, 3.54, 10.14], [-4.6, 4.43, 11.24], [-4.6, 2.66, 13.27], [-4.6, 4.43, 15.29], [-3.07, 3.54, 16.4], [-4.6, 2.66, 17.65], [-4.59, 4.45, 18.93], [-3.06, 3.52, 19.99], [-4.6, 2.66, 21.96], [-6.13, 3.54, 6.51], [-6.13, -3.54, 7.55], [-0.0, 0.0, 8.87], [-6.13, 3.54, 10.14], [-6.13, -3.54, 11.24], [0.0, 0.0, 13.27], [-6.13, -3.54, 15.29], [-6.13, 3.54, 16.4], [-0.01, -0.0, 17.69], [-6.15, -3.53, 18.98], [-6.12, 3.55, 19.99], [-7.31, 2.85, 22.17], [-6.13, -1.77, 6.51], [-1.53, 4.42, 7.55], [-1.54, 2.66, 8.87], [-6.13, -1.77, 10.14], [-1.53, 4.43, 11.24], [-1.53, 2.66, 13.27], [-1.53, 4.43, 15.29], [-6.13, -1.77, 16.4], [-1.52, 2.65, 17.68], [-1.52, 4.43, 18.98], [-6.13, -1.77, 20.09], [-1.74, 2.6, 22.09], [-1.54, 6.2, 6.51], [-1.53, -0.89, 7.55], [-3.07, 5.31, 8.87], [-1.53, 6.19, 10.14], [-1.53, -0.89, 11.24], [-3.07, 5.31, 13.27], [-1.53, -0.89, 15.29], [-1.53, 6.2, 16.4], [-3.06, 5.32, 17.69], [-1.54, -0.89, 19.02], [-1.54, 6.2, 20.11], [-3.06, 4.89, 22.17], [-2.54, 4.42, 34.45], [-2.03, 1.76, 33.86], [-6.12, -1.78, 33.27], [-3.06, 0.87, 31.87], [-0.75, 1.32, 31.87], [-2.29, 3.1, 31.87], [-6.12, -1.78, 30.35], [-2.55, 4.42, 29.85], [-2.04, 1.76, 29.31], [-5.1, -0.89, 27.93], [-1.28, 3.98, 27.93], [-5.87, -3.11, 27.93], [-2.02, 1.78, 26.36], [-6.12, -1.78, 26.06], [-2.61, 4.46, 25.08], [-0.98, 2.67, 24.15], [-3.29, 2.15, 23.79], [-1.56, 0.51, 23.38], [-4.07, -0.01, 34.45], [-3.57, -2.67, 33.86], [-1.52, -0.9, 33.27], [-4.59, -3.55, 31.87], [-3.82, 4.86, 31.87], [-3.82, -1.33, 31.87], [-1.53, -0.89, 30.35], [-4.08, -0.01, 29.85], [-3.57, -2.66, 29.31], [-0.5, -0.01, 27.75], [-2.8, -0.45, 27.76], [-2.8, 5.75, 27.76], [-3.59, -2.66, 26.36], [-1.53, -0.89, 25.62], [-4.01, 0.04, 25.08], [-2.72, -1.61, 23.38], [-4.87, -2.2, 24.15], [-4.8, 4.02, 23.79], [-5.61, -4.44, 34.45], [-6.63, 0.87, 33.86], [-4.59, 2.64, 33.27], [-1.53, 5.3, 31.87], [-5.35, 0.43, 31.87], [-6.89, 2.21, 31.87], [-4.59, 2.65, 30.35], [-5.61, -4.43, 29.85], [-6.64, 0.88, 29.31], [-3.57, 3.54, 27.83], [-5.87, 3.09, 27.83], [-4.33, 1.32, 27.83], [-6.63, 0.86, 26.36], [-4.59, 2.65, 25.83], [-5.61, -4.51, 25.07], [-5.67, 1.77, 23.78], [-1.83, 6.4, 23.39], [-6.38, -0.48, 24.16]], "relaxed_positions_A": [[-3.07, -1.77, 6.51], [-4.6, -0.89, 7.55], [-4.6, -2.65, 8.87], [-3.07, -1.77, 10.14], [-4.6, -0.89, 11.24], [-4.6, -2.66, 13.27], [-4.6, -0.89, 15.29], [-3.07, -1.77, 16.4], [-4.6, -2.65, 17.67], [-4.6, -0.9, 18.97], [-3.07, -1.77, 20.09], [-4.41, -2.77, 22.1], [-4.6, 0.88, 6.51], [-6.13, 1.77, 7.55], [-6.13, 0.0, 8.87], [-4.6, 0.88, 10.14], [-6.13, 1.77, 11.24], [-6.13, 0.0, 13.27], [-6.13, 1.77, 15.29], [-4.6, 0.89, 16.4], [-6.14, -0.0, 17.68], [-6.16, 1.77, 18.93], [-4.62, 0.9, 20.01], [-6.14, 0.2, 22.1], [-1.54, 0.88, 6.51], [-3.07, 1.77, 7.55], [-3.07, 0.0, 8.87], [-1.53, 0.88, 10.14], [-3.07, 1.77, 11.24], [-3.07, 0.0, 13.27], [-3.07, 1.77, 15.29], [-1.53, 0.89, 16.4], [-3.06, -0.0, 17.68], [-3.06, 1.75, 18.93], [-1.54, 0.89, 20.08], [-3.41, 0.2, 22.18], [-3.07, 3.54, 6.51], [-4.6, 4.42, 7.55], [-4.6, 2.66, 8.87], [-3.07, 3.54, 10.14], [-4.6, 4.43, 11.24], [-4.6, 2.66, 13.27], [-4.6, 4.43, 15.29], [-3.07, 3.54, 16.4], [-4.6, 2.66, 17.65], [-4.59, 4.45, 18.93], [-3.07, 3.52, 20.0], [-4.61, 2.68, 21.98], [-6.13, 3.54, 6.51], [-6.13, -3.54, 7.55], [-0.0, 0.0, 8.87], [-6.13, 3.54, 10.14], [-6.13, -3.54, 11.24], [0.0, 0.0, 13.27], [-6.13, -3.54, 15.29], [-6.13, 3.54, 16.4], [-0.01, -0.0, 17.68], [-6.15, -3.53, 18.97], [-6.12, 3.55, 20.0], [-7.32, 2.85, 22.17], [-6.13, -1.77, 6.51], [-1.53, 4.42, 7.55], [-1.54, 2.66, 8.87], [-6.13, -1.77, 10.14], [-1.53, 4.43, 11.24], [-1.53, 2.66, 13.27], [-1.53, 4.43, 15.29], [-6.13, -1.77, 16.4], [-1.53, 2.65, 17.67], [-1.52, 4.43, 18.97], [-6.14, -1.77, 20.1], [-1.7, 2.53, 22.09], [-1.54, 6.2, 6.51], [-1.53, -0.89, 7.55], [-3.07, 5.31, 8.87], [-1.53, 6.19, 10.14], [-1.53, -0.89, 11.24], [-3.07, 5.31, 13.27], [-1.53, -0.89, 15.29], [-1.53, 6.2, 16.4], [-3.06, 5.32, 17.68], [-1.54, -0.89, 19.01], [-1.54, 6.2, 20.09], [-3.07, 4.9, 22.18], [-2.52, 4.41, 34.51], [-2.01, 1.75, 33.92], [-6.1, -1.78, 33.32], [-3.04, 0.87, 31.92], [-0.73, 1.31, 31.92], [-2.27, 3.09, 31.93], [-6.11, -1.78, 30.4], [-2.53, 4.42, 29.9], [-2.02, 1.76, 29.37], [-5.08, -0.88, 27.97], [-1.27, 3.99, 27.97], [-5.86, -3.12, 27.97], [-2.0, 1.79, 26.39], [-6.12, -1.77, 26.09], [-2.63, 4.47, 25.09], [-0.99, 2.69, 24.17], [-3.29, 2.18, 23.79], [-1.56, 0.52, 23.41], [-4.06, -0.01, 34.51], [-3.55, -2.67, 33.92], [-1.5, -0.9, 33.32], [-4.57, -3.55, 31.92], [-3.8, 4.85, 31.92], [-3.81, -1.33, 31.93], [-1.51, -0.9, 30.4], [-4.06, -0.01, 29.9], [-3.55, -2.67, 29.37], [-0.49, -0.01, 27.79], [-2.79, -0.44, 27.8], [-2.8, 5.75, 27.8], [-3.6, -2.65, 26.39], [-1.52, -0.89, 25.65], [-3.99, 0.05, 25.1], [-2.73, -1.62, 23.4], [-4.88, -2.22, 24.17], [-4.83, 4.02, 23.81], [-5.59, -4.44, 34.51], [-6.61, 0.87, 33.92], [-4.57, 2.64, 33.32], [-1.51, 5.3, 31.92], [-5.33, 0.43, 31.92], [-6.87, 2.21, 31.93], [-4.57, 2.64, 30.4], [-5.6, -4.44, 29.9], [-6.62, 0.87, 29.37], [-3.56, 3.54, 27.86], [-5.86, 3.09, 27.87], [-4.32, 1.32, 27.87], [-6.63, 0.85, 26.39], [-4.59, 2.65, 25.86], [-5.6, -4.53, 25.08], [-5.64, 1.76, 23.79], [-1.82, 6.4, 23.4], [-6.35, -0.48, 24.18]], "largest_force_eV_per_A": 0.019}, "notes_on_the_results": {"warnings": ["Alone, the slab of Ti₃SiC₂ has rearranged, moving an atom of Si by 2.8 Å. Its bare levels are that slab's, and the work is measured against it.", "The method joins the film to the table's slab again only where under 0.5 J/m² of work is left, so this joined cell is the search's own, and may not be the lowest. A lower one would have a higher work, and could have another line-up and dipole.", "The comparison with measurements had each search's own bare slabs and joined cell, so it doesn't test a work that is found this way."]}, "run_times": ["structure search with the learned potential PET-MAD and D3 (138 atoms): 300 s on 16 vCPUs (Intel Xeon).", "r²SCAN+rVV10 relaxation of a slab in our DFT code, 7 runs (54 to 138 atoms): 31 to 335 s each on 16 vCPUs (AMD EPYC).", "r²SCAN+rVV10 single point of a slab in our DFT code, 3 runs (138 atoms): 340 to 415 s each on 60 vCPUs (AMD EPYC, Intel Xeon).", "r²SCAN+rVV10 single point of a slab in our DFT code, 4 runs (54 to 84 atoms): 129 to 170 s each on 16 vCPUs (AMD EPYC).", "r²SCAN+rVV10 single point of the table's slab in our DFT code (84 atoms): 139 s on 16 vCPUs (AMD EPYC)."]}